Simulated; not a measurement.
{"formula": "ScZrCS", "space_group": "P6_3mc", "property": "plasma frequency and Fermi velocity", "method": {"name": "r²SCAN", "program": "The DFT code and BoltzTraP2 26.3.1", "known_error": "In our tests on 28 metals, its plasma frequencies missed the measured ones by 13% in the median and were mostly too high, most of all in the magnets Fe and FeSn, at 1.7 and 2.6 times the measured."}, "notes": ["BoltzTraP2 interpolated the bands from 160 irreducible k-points. The sums over the Fermi surface are at 300 K, without spin–orbit coupling. The plasma frequency is Drude's, unscreened. All electrons are taken to have one mean free path λ, which isn't calculated. Correlations that make electrons heavier are left out."], "values": {"plasma_frequency_eV": 3.89, "rms_fermi_velocity_1e5_m_per_s": 4.79, "resistivity_times_mean_free_path_1e-16_ohm_m2": 15.8, "lowest_plasma_frequency_eV": 1.28, "highest_plasma_frequency_eV": 4.68, "resistivity_times_mean_free_path_along_best_axis_1e-16_ohm_m2": 11.0, "resistivity_times_mean_free_path_along_worst_axis_1e-16_ohm_m2": 127}, "structure": {"cell": {"a": 3.432, "c": 12.069}, "sites": [["Sc", "2b", "1/3", "2/3", 0], ["Zr", "2b", "1/3", "2/3", 0.2964], ["C", "2a", 0, 0, 0.3965], ["S", "2b", "1/3", "2/3", 0.6477]], "relaxed_in": "r²SCAN", "starting_structure": "a calculated one from the Open Quantum Materials Database"}, "ground_state": {"method": "r²SCAN", "program": "dft", "energy_above_hull_meV_per_atom": 33, "magnetic_order": "none"}, "notes_on_the_results": {"notes": ["The plasma frequency is 4.68 eV in the ab plane and 1.28 along c, with a root mean square of 3.89. On their own k-mesh, these sums have 0.39 states per eV and atom at the Fermi level.", "The resistivity times λ is 11.0 × 10⁻¹⁶ Ω m² in the ab plane and 127 along c, with a harmonic mean of 15.8."]}, "run_times": {"this_property": ["r²SCAN single point with band energies, 2 runs (8 atoms, 576 k-points): 19 s (bands at 160 k-points) and 21 s (bands at 72 k-points) on 4 vCPUs (Intel Xeon).", "r²SCAN single point with band energies (8 atoms, 576 k-points, bands at 320 k-points): 17 s on 16 vCPUs (Intel Xeon).", "BoltzTraP2, band interpolation and Boltzmann transport, 2 runs (8 atoms, 2 bands): 3 s (72 irreducible k-points) and 4 s (160 irreducible k-points) on 4 vCPUs (AMD EPYC).", "Together these used 7.7 vCPU-minutes."]}}